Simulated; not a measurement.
{"formula": "TiW2Ir9", "space_group": "P4/mmm", "property": "Mössbauer parameters", "of": {"nucleus": "193Ir"}, "method": {"name": "r²SCAN", "program": "dft", "known_error": "These runs use's own PAW data, which differ from the ground state's."}, "notes": ["Spin–orbit coupling is left out, which can move the gradients at and beside W and Ir. In our tests it moved some heavy elements' by next to nothing, and Bi's in Bi₂Se₃ by over half."], "caution": "Some of these results are doubtful; see the notes after them.", "values": {"sites": {"Ir1": {"isomer_shift_mm_per_s": 0.44, "quadrupole_splitting_mm_per_s": -0.61, "Vzz_1e21_V_per_m2": -3.93, "asymmetry": 0, "Vzz_axis": "along c"}, "Ir2": {"isomer_shift_mm_per_s": 0.34, "quadrupole_splitting_mm_per_s": 0.16, "Vzz_1e21_V_per_m2": 1.03, "asymmetry": 0.43, "Vzz_axis": "at right angles to c"}, "Ir3": {"isomer_shift_mm_per_s": 0.46, "quadrupole_splitting_mm_per_s": 0.06, "Vzz_1e21_V_per_m2": 0.36, "asymmetry": 0, "Vzz_axis": "along c"}, "Ir4": {"isomer_shift_mm_per_s": 0.56, "quadrupole_splitting_mm_per_s": -0.22, "Vzz_1e21_V_per_m2": -1.36, "asymmetry": 0.46, "Vzz_axis": "at right angles to c"}}, "mean_isomer_shift_mm_per_s": 0.47}, "structure": {"cell": {"a": 3.864, "c": 11.597}, "sites": [["Ti", "1a", 0, 0, 0], ["W", "2g", 0, 0, 0.3293], ["Ir", "1c", 0.5, 0.5, 0], ["Ir", "2e", 0, 0.5, 0.5], ["Ir", "2h", 0.5, 0.5, 0.3345], ["Ir", "4i", 0, 0.5, 0.1692]], "relaxed_in": "r²SCAN", "starting_structure": "a calculated one from the Alexandria database"}, "ground_state": {"method": "r²SCAN", "program": "dft", "energy_above_hull_meV_per_atom": 19, "magnetic_order": "none"}, "notes_on_the_results": {"notes": ["The parameters are for atoms at rest. Velocities are for the γ ray of 73 keV. The splitting has the sign of eQVzz, for the ground level's tabulated quadrupole moment Q of +751 mb (Stone, IAEA, INDC(NDS)-0833, 2021). A site's number counts its element's sites in the structure's order.", "At Ir4, a coarser mesh of k-points changes the quadrupole splitting by 0.02 mm/s.", "By Löwdin's projections in the DFT code, Ir1's d orbitals hold 7.93 electrons, and dxy + dx²−y² − (dxz + dyz)/2 − dz² is +0.08, with z along the axis of Vzz; Ir2's d orbitals hold 7.89 electrons, and dxy + dx²−y² − (dxz + dyz)/2 − dz² is −0.01, with z along the axis of Vzz; Ir4's d orbitals hold 7.89 electrons, and dxy + dx²−y² − (dxz + dyz)/2 − dz² is +0.02, with z along the axis of Vzz. These counts move charge from anions to cations, so they compare only between sites with like neighbours, and to about 0.03 electron. A positive imbalance makes Vzz more positive, but uneven p orbitals, which aren't counted, often outweigh it.", "The isomer shift is against Ir metal, from the density at the nucleus by a straight line that is fitted to the measured shifts of 7 sites. So few sites make the known error itself unsure, and five of them are complex ions, which we calculated in salts of our own choice."]}, "run_times": {"this_property": ["r²SCAN single point with electric field gradients (12 atoms, 1,152 k-points): 46 s on 4 vCPUs (Intel Xeon).", "r²SCAN single point with electric field gradients on a coarser k-mesh as a check (12 atoms, 486 k-points): 44 s on 4 vCPUs (Intel Xeon).", "r²SCAN single point (12 atoms, 486 k-points): 53 s on 4 vCPUs (Intel Xeon).", "Together these used 9.5 vCPU-minutes."]}}